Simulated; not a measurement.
{"formula": "Zr2Ta4C3P3", "space_group": "C2/c", "property": "relaxed structure and formation energy", "method": {"name": "r²SCAN", "program": "dft", "known_error": "On compounds other than oxides and halides in our tests, it missed measured formation enthalpies by 0.06 eV per atom and volumes by 1.6% on average. Its competing phases and elements may have used any of our builds. Put on one zero, their energies agreed within 0.13 meV per atom in nine of ten, but about one magnetic run in fifty ended in another state."}, "notes": ["A learned potential took the relaxation's first steps, and DFT finished it. No distortion of lower symmetry was looked for, except any that an order of spins or orbitals brings, so the crystal may be unstable against one.", "The values with spin–orbit coupling rest on a further run, with no atom moved. All the others leave it out.", "The hull is built from a list of measured and predicted phases of these elements, in the same method. Most of those were relaxed by a learned potential and then loosely by DFT, which in a few left the potential's cell as it was.", "In our tests the cohesive energies of 22 transition metals missed by 0.4 eV per atom on average, and a compound carries its elements' errors in proportion.", "The states at the Fermi level are averaged over about 0.1 eV.", "A label such as Ta1 counts that element's sites, in the structure's order.", "The formation energy is relative to ω-Zr (lower in r²SCAN than its usual form), bcc Ta, graphite and black P (measured enthalpies usually start from red P or else from white P, which lies higher).", "Our list of phases has no other structure of this formula, so none was compared."], "values": {"formation_energy_eV_per_atom": -1.0, "energy_above_hull_meV_per_atom": 34, "cohesive_energy_eV_per_atom": 7.35, "band_gap_eV": 0.0, "states_at_fermi_level_per_eV_per_atom": 0.23, "unenhanced_sommerfeld_coefficient_mJ_per_K2_per_mol_of_atoms": 0.54, "density_g_per_cm3": 10.14, "volume_Å3_per_atom": 14.12, "magnetic_order": "none", "formation_energy_with_spin_orbit_eV_per_atom": -0.996, "band_gap_with_spin_orbit_eV": 0.0, "states_at_fermi_level_with_spin_orbit_per_eV_per_atom": 0.23, "dimensions_of_bonding": 3, "is_polar": false, "nearest_neighbours_Å": {"Ta–C": 2.23, "Zr–C": 2.3, "Ta–P": 2.59}, "neighbours": {"Zr": "3 C (1 at 2.30 and 2 at 2.31 Å), 3 P (1 at 2.61, 1 at 2.62 and 1 at 2.63 Å), 8 Ta (2 at 3.07, 2 at 3.31 and 4 at 3.35 Å) and 2 Zr at 3.12 and 3.38 Å [ZrC₃P₃ octahedron, angles 83 to 95°]", "Ta1 and Ta2": "3 C at 2.23 to 2.24 Å, 3 P at 2.59 to 2.60 Å, 6 Ta at 3.01 to 3.56 Å and 4 Zr at 3.07 to 3.35 Å [TaC₃P₃ octahedron, angles 78 to 97°]", "C1 and C2": "4 Ta at 2.23 to 2.24 Å and 2 Zr at 2.30 to 2.31 Å", "P1 and P2": "4 Ta at 2.59 to 2.60 Å and 2 Zr at 2.61 to 2.63 Å"}, "lowest_mixture_of_other_formulas": [{"formula": "TaC", "space_group": "Fm-3m", "share_of_atoms": 0.5, "formation_energy_eV_per_atom": -0.688, "structure_is_from": "the Materials Project"}, {"formula": "ZrP", "space_group": "P6_3/mmc", "share_of_atoms": 0.333, "formation_energy_eV_per_atom": -1.557, "structure_is_from": "the Materials Project"}, {"formula": "TaP", "space_group": "I4_1md", "share_of_atoms": 0.167, "formation_energy_eV_per_atom": -1.028, "structure_is_from": "the Materials Project"}], "energy_above_that_mixture_meV_per_atom": 34}, "structure": {"cell": {"a": 10.004, "b": 5.78, "c": 12.186, "beta": 105.86}, "sites": [["Zr", "8f", 0.0468, 0.0819, 0.8941], ["Ta", "8f", 0.1163, 0.4143, 0.0984], ["Ta", "8f", 0.2184, 0.4181, 0.4017], ["C", "4c", 0.25, 0.25, 0], ["C", "8f", 0.0853, 0.2562, 0.5], ["P", "4e", 0, 0.5702, 0.25], ["P", "8f", 0.1736, 0.0903, 0.2505]], "relaxed_in": "r²SCAN", "before_relaxation": {"source": "a calculated one from the Open Quantum Materials Database", "space_group": "C2/c", "cell": {"a": 9.996, "b": 5.771, "c": 12.279, "beta": 105.74}, "sites": [["Zr", "8f", 0.0468, 0.0823, 0.8941], ["Ta", "8f", 0.1163, 0.4138, 0.0984], ["Ta", "8f", 0.2185, 0.4177, 0.4016], ["C", "4c", 0.25, 0.25, 0], ["C", "8f", 0.0854, 0.2568, 0.5], ["P", "4e", 0, 0.5691, 0.25], ["P", "8f", 0.1737, 0.0896, 0.2505]]}}, "notes_on_the_results": {"notes": ["Through its 3 C and 3 P, Zr shares a face with 1 Zr, edges with 1 Zr and 8 Ta, and corners with 1 Zr (Zr–C–Zr 180°) and 8 Ta. Through its 3 C and 3 P, each Ta shares a face with 1 Ta, edges with 4 Zr and 5 Ta, and corners with 4 Zr and 5 Ta (Ta–C/P–Ta 139 to 180°).", "No lower state came from starting with parallel spins."]}, "run_times": {"relaxation_and_ground_state": ["The learned potential PET-MAD, first guess at the structure, which DFT may not use (24 atoms): 19 s on 4 vCPUs (AMD EPYC).", "r²SCAN single point, 5 runs (24 atoms): from 7 s (96 k-points, light settings) to 21 s (288 k-points) on 16 vCPUs (AMD EPYC), summing to 68 s.", "r²SCAN relaxation (24 atoms, 144 k-points, 6 steps): 19 s on 16 vCPUs (AMD EPYC).", "r²SCAN single point with band energies (24 atoms, 144 k-points, bands at 219 k-points): 35 s on 16 vCPUs (AMD EPYC).", "r²SCAN single point with density of states (24 atoms, 64 k-points, 512-point k-mesh for the density of states): 27 s on 16 vCPUs (AMD EPYC).", "r²SCAN+SOC single point with density of states (24 atoms, 64 k-points, 512-point k-mesh for the density of states): 88 s on 16 vCPUs (AMD EPYC).", "Together these used 64 vCPU-minutes."]}}